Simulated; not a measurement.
{"material": "amorphous Hf₅₂La₄₈ oxide", "family": "amorphous high-κ oxides", "design": {"base": "Hf", "second": "La", "second_percent": 48, "third": null, "third_percent": 0, "fourth": null, "fourth_percent": 0, "nitrogen": 0}, "nominal_atomic_percent": {"Hf": 18.84, "La": 17.39, "O": 63.77}, "method": "One cell of this glass, which learned potentials quenched from the melt and DFT then relaxed. One cell's values scatter about the glass's. Springs kept the hot anions from pairing. So fast a quench leaves more disorder than a real glass has, and the composition may really crystallise or unmix. VASP then calculated the cells in r²SCAN+rVV10 at one k-point, without spin. A cell counts as relaxed if no force is over 0.15 eV/Å. A learned potential proposes how the ions follow a strain or a field, and directions in which it slides are pinned. That can leave one cell's modulus a fifth too high. The moduli are Voigt's averages, an upper bound. Neighbours are counted within 1.32 times the cation's usual distance to its three nearest anions, and their means are over the cations. The mean bond length averages each kind of bond's median. The formation energy is from the elements' crystals and molecules, whose runs had their own cutoff and k-meshes, with no correction. The electrons' responses are plain r²SCAN's. The spectrum is of independent electrons on a finer mesh, with the empty bands raised by HSE06's shift. Tauc's line is fitted where α is 30,000 to 200,000 per cm, and no gap is given where it ends well below the cells' lowest transitions. The index is at 633 nm, from ε∞ in a finite field, with that spectrum's dispersion.", "check_against_measurements": {"summary": "Against measurements on dense films and bulk glasses of oxides and oxynitrides, this method's mean error, and its root-mean-square error in a change, were: density 1% low and 5% (45 cases); Young's modulus 18% low and 21% (29 cases); index 1% high and 3% (34 cases); dielectric constant κ 3% low and 37% (76 cases); Tauc gap 13% low and 23% (31 cases, and 1 with no value). Over amorphous materials of all sorts, they were 1% high and 2% for 50 bond lengths, and 1% high and 13% for 53 coordination numbers. No formation energy or thermal conductivity was compared.", "properties": {"density": {"bar": "met", "least_change_taken_as_resolved": "12%"}, "Young's modulus": {"bar": "missed, with an error in a change of 21% (23% among films), against a bar of 11% and 64% for predicting no change", "least_change_taken_as_resolved": "26%"}, "refractive index": {"bar": "missed, with an error in a change of 4.1% among films, against a bar of 3.5% and 19% for predicting no change", "least_change_taken_as_resolved": "7%"}, "dielectric constant κ": {"bar": "missed, with an error in a change of 37% (45% among films), against a bar of 15% and 90% for predicting no change", "least_change_taken_as_resolved": "57%"}, "Tauc gap": {"bar": "missed, with an error in a change of 23%, against a bar of 9% and 39% for predicting no change", "least_change_taken_as_resolved": "26%"}, "mean bond length": {"bar": "missed, with an error in a change of 2.7% among films, against a bar of 2% and 22% for predicting no change", "least_change_taken_as_resolved": "4%"}, "mean coordination number": {"bar": "missed, with an error in a change of 13% (15% among films), against a bar of 10% and 69% for predicting no change", "least_change_taken_as_resolved": "17%"}}}, "known_limit": "In the comparison with measurements, five of nine films with much La or Zr had a calculated κ of 1.6 to 1.8 times the measured one, though two of LaLuO₃ had a third too little. So a rise in κ that comes from adding either may not be real.", "atoms_in_the_cell": {"Hf": 19, "La": 18, "O": 65}, "density_g_per_cm3": 7.427, "youngs_modulus_gpa": 82.138, "mean_coordination": 6.324, "mean_bond_length_angstrom": 2.295, "formation_energy_ev_per_atom": -3.728, "static_dielectric_constant": 19.54, "refractive_index": 2.03, "tauc_gap_ev": 5.409, "bulk_modulus_gpa": 93.9, "shear_modulus_gpa": 30.327, "electronic_dielectric_constant": 4.001, "hse06_gap_between_levels_at_gamma_ev": 4.894, "failures": [], "structure_from_the_learned_potential": {"cubic_cell_side_angstrom": 11.645, "positions_angstrom": {"Hf": [[3.478, 6.29, 1.237], [7.872, 0.193, 9.638], [1.503, 9.191, 8.655], [3.254, 9.135, 11.385], [6.626, 1.404, 2.907], [9.071, 9.112, 8.592], [10.514, 6.218, 4.192], [3.535, 0.84, 2.274], [9.564, 8.96, 4.924], [5.258, 2.049, 8.678], [4.638, 5.73, 9.807], [10.462, 2.263, 11.239], [2.847, 5.801, 7.184], [10.981, 10.189, 10.771], [4.301, 5.968, 4.323], [5.652, 11.341, 0.25], [5.833, 3.425, 5.495], [9.465, 4.902, 0.937], [0.483, 3.058, 5.937]], "La": [[7.033, 11.319, 6.216], [0.183, 7.66, 1.289], [6.699, 6.614, 7.115], [1.53, 8.889, 4.881], [11.137, 11.613, 7.255], [6.457, 3.602, 0.198], [2.06, 0.875, 10.456], [0.126, 0.212, 2.638], [5.444, 9.257, 3.632], [7.369, 6.535, 3.187], [3.171, 0.874, 5.724], [10.94, 6.463, 7.476], [0.91, 5.016, 10.148], [9.291, 2.826, 4.002], [1.293, 3.875, 2.633], [7.186, 7.83, 11.281], [8.656, 10.167, 1.979], [8.893, 3.336, 8.103]], "O": [[1.164, 4.659, 6.983], [1.529, 10.032, 6.792], [5.953, 4.719, 3.971], [10.535, 4.722, 8.816], [3.257, 5.044, 2.861], [4.505, 6.682, 7.983], [8.591, 0.652, 2.923], [9.278, 8.918, 10.704], [9.287, 9.984, 6.677], [3.655, 7.224, 10.89], [10.683, 4.584, 5.346], [7.18, 1.317, 8.038], [7.787, 9.754, 4.353], [4.96, 2.011, 6.675], [10.201, 2.125, 6.583], [4.652, 1.682, 3.768], [0.492, 6.163, 3.106], [6.514, 6.429, 9.653], [1.738, 5.44, 0.658], [4.799, 7.105, 2.638], [6.001, 11.139, 2.28], [1.19, 1.421, 6.854], [9.732, 11.008, 9.259], [5.58, 3.79, 9.513], [9.841, 7.943, 3.037], [2.448, 11.29, 3.512], [2.952, 4.853, 9.064], [5.058, 10.723, 5.451], [8.737, 7.254, 8.072], [7.129, 1.909, 4.853], [3.495, 11.199, 0.576], [3.112, 9.928, 9.57], [11.154, 0.451, 0.049], [7.122, 8.487, 1.909], [8.818, 3.655, 11.204], [3.441, 1.437, 8.895], [1.584, 7.212, 8.11], [8.79, 7.015, 5.26], [11.313, 7.735, 5.455], [7.494, 3.005, 2.175], [7.667, 5.82, 0.881], [10.699, 3.236, 1.382], [4.792, 5.16, 0.199], [10.918, 9.881, 1.181], [2.55, 8.21, 1.488], [11.095, 8.805, 8.595], [2.822, 6.951, 5.382], [5.914, 0.882, 10.251], [2.069, 2.91, 4.753], [7.16, 4.273, 6.665], [10.712, 6.07, 0.028], [7.668, 11.187, 11.599], [5.774, 7.329, 5.034], [1.96, 1.744, 1.616], [5.283, 9.413, 11.492], [11.104, 10.247, 4.315], [5.243, 1.612, 1.168], [0.524, 2.756, 10.435], [4.281, 4.739, 6.021], [0.658, 11.093, 9.322], [7.295, 10.171, 8.583], [1.027, 8.959, 10.868], [9.315, 5.083, 3.0], [9.213, 1.713, 9.743], [11.394, 2.052, 3.964]]}}, "structure_relaxed_by_dft": {"cubic_cell_side_angstrom": 11.572, "positions_angstrom": {"Hf": [[3.422, 6.249, 1.178], [7.863, 0.236, 9.627], [1.503, 9.238, 8.507], [3.242, 9.077, 11.32], [6.82, 1.349, 2.82], [9.008, 9.029, 8.573], [10.442, 6.313, 4.164], [3.55, 0.824, 2.416], [9.471, 9.033, 4.953], [5.225, 1.989, 8.585], [4.661, 5.684, 9.676], [10.52, 2.218, 10.969], [2.872, 5.872, 7.079], [10.959, 10.063, 10.746], [4.236, 5.928, 4.22], [5.639, 11.241, 0.278], [5.613, 3.253, 5.238], [9.248, 4.515, 1.029], [0.488, 3.14, 5.933]], "La": [[6.912, 11.279, 6.243], [0.097, 7.495, 1.192], [6.699, 6.439, 6.912], [1.473, 8.983, 4.669], [10.819, 0.281, 7.458], [6.285, 3.482, 0.186], [2.163, 0.774, 10.394], [11.235, 0.553, 2.561], [5.3, 9.251, 3.679], [7.297, 6.473, 3.13], [3.046, 0.709, 5.948], [10.93, 6.446, 7.424], [0.986, 4.952, 10.008], [9.073, 3.089, 4.498], [1.207, 3.868, 2.606], [7.151, 7.637, 11.175], [8.62, 9.969, 1.95], [8.637, 3.538, 8.308]], "O": [[1.188, 4.737, 6.985], [1.641, 10.092, 6.669], [5.849, 4.645, 3.799], [10.491, 4.686, 8.877], [3.196, 4.982, 2.783], [4.552, 6.695, 7.884], [8.769, 0.637, 2.81], [9.266, 8.713, 10.704], [9.184, 10.02, 6.707], [3.75, 7.193, 10.795], [10.613, 4.806, 5.492], [7.169, 1.374, 8.065], [7.683, 9.783, 4.355], [4.998, 1.853, 6.589], [10.022, 2.355, 6.59], [4.743, 1.794, 3.787], [0.538, 6.24, 3.142], [6.592, 6.2, 9.52], [1.65, 5.469, 0.608], [4.71, 7.088, 2.577], [6.064, 11.03, 2.296], [1.057, 1.504, 6.917], [9.628, 10.843, 9.381], [5.597, 3.738, 9.361], [9.757, 7.946, 3.007], [2.762, 11.038, 3.672], [3.018, 4.81, 8.91], [4.977, 10.554, 5.579], [8.682, 7.186, 7.986], [7.121, 1.752, 4.779], [3.508, 11.111, 0.657], [3.071, 9.972, 9.535], [11.11, 0.444, 11.563], [7.058, 8.342, 1.839], [8.664, 3.345, 11.004], [3.408, 1.299, 8.663], [1.634, 7.24, 8.057], [8.668, 7.054, 5.191], [11.191, 7.824, 5.451], [7.614, 3.005, 2.098], [7.527, 5.603, 0.859], [10.652, 2.959, 1.289], [4.632, 5.012, 0.113], [10.892, 9.814, 1.186], [2.486, 8.143, 1.434], [11.03, 8.79, 8.502], [2.814, 6.989, 5.276], [5.841, 0.916, 10.232], [2.082, 2.875, 4.792], [7.192, 4.094, 6.304], [10.507, 5.736, 0.204], [7.673, 11.227, 0.007], [5.741, 7.249, 4.938], [1.931, 1.698, 1.797], [5.29, 9.342, 11.386], [10.911, 10.307, 4.212], [5.259, 1.568, 1.238], [0.742, 2.708, 10.355], [4.278, 4.71, 5.942], [0.639, 11.058, 9.271], [7.248, 10.156, 8.647], [1.057, 8.848, 10.75], [9.32, 5.031, 3.032], [9.497, 1.616, 9.309], [11.214, 2.393, 4.038]]}}, "run_times": ["melt and quench on the learned potential PET-MAD-S 1.6 (with VASP's single points, to correct its pressure), 6 runs (97 to 102 atoms): 5,860 to 18,963 s each on 4 vCPUs (AMD EPYC).", "r²SCAN+rVV10 relaxation in VASP, 6 runs (97 to 102 atoms): 567 to 8,546 s each on 16 vCPUs (AMD EPYC, Intel Xeon).", "r²SCAN response to a field in VASP, 4 runs (97 to 102 atoms): 1,999 to 4,645 s each on 16 vCPUs (AMD EPYC, Intel Xeon).", "r²SCAN+rVV10 force constants in VASP, 4 runs (97 to 102 atoms): 1,140 to 1,541 s each on 16 vCPUs (AMD EPYC, Intel Xeon).", "r²SCAN+rVV10 elastic constants in VASP, 6 runs (97 to 102 atoms): 1,437 to 6,897 s each on 16 vCPUs (AMD EPYC).", "HSE06 levels in VASP, 4 runs (97 to 102 atoms): 555 to 710 s each on 16 vCPUs (AMD EPYC).", "r²SCAN optical spectrum in VASP, 4 runs (97 to 102 atoms): 879 to 1,340 s each on 16 vCPUs (AMD EPYC, Intel Xeon)."]}